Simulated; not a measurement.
{"formula": "Ra3ThSe7", "space_group": "Imm2", "property": "electric field gradients and quadrupole couplings", "method": {"name": "r²SCAN+rVV10", "program": "dft", "known_error": "In our tests on 74 crystals, 83 quadrupole couplings of various elements lay typically 10% from the measured ones, and within 25% four times in five, though small ones can be far off."}, "notes": ["The gradients are for atoms at rest. Vzz is the tensor's principal value of largest size. A coupling is the size of eQVzz/h, for the isotope's tabulated quadrupole moment Q (Stone, IAEA, INDC(NDS)-0833, 2021). A site's number counts its element's sites in the structure's order.", "Spin–orbit coupling is left out, which can move the gradients at and beside Th. In our tests it moved some heavy elements' by next to nothing, and Bi's in Bi₂Se₃ by over half.", "The remaining notes are on the crystal's structure and ground state.", "Nearly all the compounds of Ra from which the hull is built are copies of like elements' compounds, so a missing competing phase is likelier than usual.", "The gap in r²SCAN+rVV10 is typically 20 to 30% too narrow, by our tests."], "caution": "Some of these results are doubtful; see the notes after them.", "structure": {"cell": {"a": 5.899, "b": 12.742, "c": 9.719}, "sites": [["Ra", "2a", 0, 0, 0], ["Ra", "4d", 0, 0.2593, 0.2939], ["Th", "2b", 0, 0.5, 0.9109], ["Se", "2a", 0, 0, 0.3552], ["Se", "4c", 0.2976, 0, 0.6961], ["Se", "4d", 0, 0.2697, 0.9506], ["Se", "4d", 0, 0.4062, 0.6204]], "relaxed_in": "r²SCAN+rVV10", "starting_structure": "a guess, made by putting other elements into another crystal's structure, with its cell estimated from like compounds, by learned potentials and a fit to DFT's volumes"}, "values": {"sites": {"Ra1": {"Vzz_1e21_V_per_m2": 3.49, "asymmetry": 0.98}, "Ra2": {"Vzz_1e21_V_per_m2": 14.4, "asymmetry": 0.42}, "Th": {"Vzz_1e21_V_per_m2": -10.2, "asymmetry": 0.29, "Vzz_axis": "along b (towards a neighbouring Se)", "isotope": "229Th", "quadrupole_coupling_size_MHz": 770, "highest_NQR_line_MHz": 227}, "Se1": {"Vzz_1e21_V_per_m2": 3.78, "asymmetry": 0.08}, "Se2": {"Vzz_1e21_V_per_m2": 58.5, "asymmetry": 0.16}, "Se3": {"Vzz_1e21_V_per_m2": 2.68, "asymmetry": 0.82}, "Se4": {"Vzz_1e21_V_per_m2": 56.9, "asymmetry": 0.12}}}, "ground_state": {"method": "r²SCAN+rVV10", "program": "dft", "energy_above_hull_meV_per_atom": 1, "magnetic_order": "none"}, "notes_on_the_results": {"notes": ["We haven't compared a gradient at Ra1, Ra2 and Th with measurement, so the known error doesn't cover it.", "Where the asymmetry is near 1, Vzz's sign and axis say little."]}, "run_times": {"this_property": ["r²SCAN+rVV10 single point with electric field gradients (11 atoms, 135 k-points): 90 s on 4 vCPUs (Intel Xeon)."]}}